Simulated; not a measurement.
{"material": "amorphous SiO₂/largely crystalline HfO₂ with an oxide layer of 50% Ba and 50% P", "family": "dipole layers between amorphous silica and largely crystalline hafnia", "design": {"dopant": "P", "codopant": "Ba", "share": 50}, "added_cations_1e14_per_cm2": {"Ba": 3.63, "P": 3.63}, "method": "Learned potentials made this structure. NEP89 quenched the two films, and PET-MAD relaxed them, and then, with every mass set to 25 u, melted the middle of the stack at 5000 K, held it at 3200 K for 4.5 ps, cooled it to 1400 K in 9 ps and then to 100 K, and relaxed it. r²SCAN at 500 eV (PAW, Γ point, dipole correction) then relaxed it for up to 12 steps, towards 0.12 eV/Å. Atoms tagged 0 stayed where the potentials put them, and those tagged 2 moved as one body. The undoped stacks' and crystalline oxides' values were calculated beforehand in the DFT code, with the same PAW files. A threshold shift is the vacuum step of a blank, which is the same stack with a layer of HfO₂, less this stack's. In trials with P alone, no chain of bonds joined the silica to the hafnia in 3 of 16 cells. The shift of such a cell is that of two separate faces with the oxide between them, and not of a bonded gate stack.", "check_against_measurements": "This method missed its check: for six elements, differences between mean shifts were 0.32 V off, where 0.25 was allowed and predicting no change gives 0.44. That supports a large change's direction, and not its size. The other quantities are unchecked. No measured shift was compared for Ba. No measured shift was compared for P.", "limits": "There is no silicon channel, gate metal or fixed charge, and the layer was put at the interface by hand. The potentials have no explicit long-range electrostatics. PET-MAD's energies favour large dipoles more than r²SCAN's do, so it probably exaggerates differences between layers. The slab's free faces can set its gap. The melt's height is fixed by an assumed volume for each oxide, which the added thickness mostly repeats.", "note": "This is one small glass. Its step scatters from glass to glass by 0.6 to 1.2 V, depending on the layer, so only the mean of many is a prediction. A state's shares are as the DFT code divides it among the atoms, and another division would give other shares.", "zero_of_the_shifts": "The blank only adds HfO₂ to HfO₂, which should shift nothing, yet its vacuum step lies 0.26 ± 0.05 V from that of the stack with no layer, for an unknown cause. So the zero of these shifts is unsure by about that much, and those from the blank were mostly more negative than the measured ones.", "threshold_shift_of_all_cells_V": {"mean": -0.84, "standard_error": 0.082, "cells": 128, "mean_from_the_stack_with_no_layer": -0.575}, "r2SCAN": {"vacuum_step_hafnia_less_silica_eV": -1.147, "slab_gap_eV": 3.992, "highest_filled_state_shares": {"Si": 0.06, "O": 0.94, "Hf": 0.0, "Ba": 0.0, "P": 0.0}, "lowest_empty_state_shares": {"Si": 0.0, "O": 0.39, "Hf": 0.61, "Ba": 0.0, "P": 0.0}, "threshold_shift_V": -0.785, "largest_force_left_eV_per_angstrom": 0.102, "dopants": {"Ba": {"effective_coordination_number": 5.62, "oxygen_bond_angstrom": 2.737, "share_of_its_oxygens_on_Si": 0.24, "share_of_its_oxygens_on_Hf": 0.52}, "P": {"effective_coordination_number": 3.89, "oxygen_bond_angstrom": 1.532, "share_of_its_oxygens_on_Si": 0.38, "share_of_its_oxygens_on_Hf": 0.31}}, "Si_O_Si_bridges": 44, "oxygens_on_one_Si": 8, "O_O_bonds": 0}, "structure_from_the_learned_potentials": {"cell_angstrom": [10.5, 10.5, 30.0], "elements": "Si O O O O Si Si O O O Si O Si O O Si Si O Si Si O O O O O O O Si O O Si O O O O O O O Si O Si Si O O Si O Si O O O O Si O O O O Si O O O Si O O Si O O Si O O Si Si Si O Hf Hf O O O O O O O O Hf O Hf O O O O O Hf O Hf O Hf O O O O O Hf Hf O O Hf Hf O O O O O Hf Hf O O O O Hf Hf O O O O Hf Hf O O O O Hf Hf O O Hf Hf O Hf Hf O O O Hf O Ba O O O O P O Ba O O O P P O O O O P O Ba O Ba", "tags": "0000010110110111001010101011001011000011011001010110110111100001101001002212221211111122212121211221211122121112221111221221121112222221122122111111111111111111111111", "positions_angstrom": [[2.89, 8.423, 5.788], [7.888, 6.806, 6.137], [8.286, 2.009, 7.115], [9.665, 8.575, 5.64], [4.387, 8.602, 5.213], [5.982, 2.06, 12.069], [6.776, 9.222, 8.67], [4.091, 3.436, 9.795], [0.831, 4.832, 13.81], [8.072, 8.752, 7.806], [1.881, 7.568, 13.176], [9.598, 3.342, 13.108], [1.938, 3.24, 6.855], [6.694, 10.276, 9.9], [0.52, 7.254, 12.415], [9.171, 5.036, 9.846], [1.843, 8.073, 8.33], [3.144, 2.26, 6.376], [9.415, 7.061, 12.236], [1.388, 6.0, 6.33], [6.171, 2.217, 10.495], [4.971, 0.527, 5.623], [4.111, 9.841, 10.456], [1.742, 9.541, 5.431], [10.31, 3.848, 9.662], [8.966, 5.626, 8.325], [9.417, 6.345, 10.753], [8.634, 2.921, 11.828], [0.643, 9.047, 7.788], [0.4, 2.81, 6.551], [0.069, 2.235, 9.915], [2.182, 4.626, 6.093], [4.152, 7.168, 10.579], [8.197, 4.107, 10.837], [7.006, 9.18, 5.378], [5.868, 2.868, 6.068], [1.496, 6.551, 7.862], [10.315, 5.756, 6.033], [3.264, 8.495, 10.834], [6.43, 7.783, 9.429], [8.16, 8.385, 6.212], [5.604, 9.964, 11.108], [5.584, 0.531, 12.324], [10.125, 0.452, 6.161], [8.85, 5.644, 6.701], [1.608, 2.096, 10.447], [0.329, 9.528, 6.25], [1.965, 8.333, 9.891], [4.987, 1.571, 8.127], [7.449, 2.268, 12.712], [2.806, 6.217, 13.14], [9.874, 1.693, 7.132], [9.512, 1.794, 11.071], [6.373, 6.028, 11.647], [2.157, 7.042, 5.353], [5.881, 8.563, 11.836], [5.801, 7.206, 10.82], [2.195, 4.4, 11.303], [2.732, 8.672, 12.367], [5.635, 9.435, 7.543], [4.702, 1.822, 6.534], [6.578, 3.609, 8.429], [3.113, 8.473, 7.405], [2.235, 4.743, 12.884], [1.453, 7.959, 14.702], [1.97, 3.516, 8.44], [2.491, 3.406, 9.99], [10.328, 1.296, 8.617], [8.047, 4.34, 6.237], [5.424, 2.738, 9.187], [7.188, 3.207, 6.959], [5.518, 9.542, 5.93], [3.585, 2.136, 22.959], [0.084, 0.666, 24.352], [1.978, 7.783, 19.21], [7.08, 2.135, 22.964], [5.33, 4.623, 24.729], [5.336, 7.064, 24.78], [5.315, 8.761, 21.157], [5.336, 9.872, 24.725], [2.032, 7.401, 17.096], [0.032, 8.752, 19.022], [8.842, 8.61, 21.095], [3.868, 10.176, 20.557], [6.188, 4.892, 16.988], [10.474, 4.52, 20.575], [0.082, 4.663, 22.772], [0.079, 7.387, 22.967], [0.09, 9.914, 22.768], [10.296, 3.585, 18.737], [1.837, 9.87, 24.723], [5.095, 6.012, 18.352], [3.582, 4.664, 22.774], [3.594, 3.466, 20.449], [0.083, 2.138, 22.966], [7.226, 4.443, 20.669], [3.387, 1.572, 20.187], [3.583, 7.384, 22.97], [8.831, 4.623, 24.728], [8.842, 5.813, 20.722], [7.087, 7.383, 22.961], [10.425, 9.976, 20.641], [1.612, 0.519, 17.81], [8.192, 2.318, 16.877], [1.837, 1.811, 24.776], [3.586, 0.665, 24.35], [8.012, 4.338, 17.196], [8.829, 7.067, 24.787], [5.634, 7.789, 17.484], [8.606, 0.528, 20.088], [8.926, 3.299, 21.167], [3.589, 9.909, 22.769], [7.083, 5.917, 24.356], [8.831, 3.253, 23.254], [5.463, 3.46, 21.143], [3.578, 6.762, 19.425], [0.634, 6.246, 19.598], [0.615, 0.999, 19.603], [7.082, 0.668, 24.355], [8.832, 8.503, 23.252], [10.206, 0.772, 17.213], [1.83, 4.619, 24.728], [8.837, 9.876, 24.72], [8.899, 6.01, 17.824], [9.245, 1.867, 18.643], [1.832, 8.5, 23.252], [2.918, 9.661, 18.85], [5.643, 0.377, 19.825], [1.809, 8.893, 21.051], [5.331, 1.816, 24.782], [5.332, 3.255, 23.254], [5.336, 8.501, 23.253], [1.827, 7.062, 24.782], [7.083, 9.913, 22.771], [0.078, 5.915, 24.357], [7.032, 9.728, 20.567], [1.727, 3.664, 21.111], [1.834, 3.253, 23.252], [3.58, 5.915, 24.359], [3.937, 4.24, 18.676], [8.831, 1.816, 24.781], [7.084, 4.661, 22.773], [9.161, 7.208, 19.323], [7.56, 3.412, 18.971], [1.598, 4.417, 16.985], [3.842, 8.036, 15.398], [9.462, 4.423, 15.412], [6.503, 10.188, 17.108], [7.788, 8.277, 16.233], [6.843, 8.725, 17.336], [7.556, 8.608, 18.79], [8.575, 0.203, 15.307], [2.475, 2.108, 17.292], [6.41, 5.977, 19.721], [2.947, 3.634, 13.854], [2.471, 8.316, 15.896], [9.807, 4.613, 13.963], [9.032, 5.767, 13.338], [2.102, 9.762, 16.242], [5.05, 4.841, 14.478], [8.527, 8.224, 12.75], [4.535, 3.501, 14.112], [4.942, 3.14, 12.618], [6.246, 7.086, 14.069], [4.819, 2.344, 15.006], [5.219, 1.945, 17.557]]}, "structure_after_r2SCAN": {"cell_angstrom": [10.5, 10.5, 30.0], "elements": "Si O O O O Si Si O O O Si O Si O O Si Si O Si Si O O O O O O O Si O O Si O O O O O O O Si O Si Si O O Si O Si O O O O Si O O O O Si O O O Si O O Si O O Si O O Si Si Si O Hf Hf O O O O O O O O Hf O Hf O O O O O Hf O Hf O Hf O O O O O Hf Hf O O Hf Hf O O O O O Hf Hf O O O O Hf Hf O O O O Hf Hf O O O O Hf Hf O O Hf Hf O Hf Hf O O O Hf O Ba O O O O P O Ba O O O P P O O O O P O Ba O Ba", "tags": "0000010110110111001010101011001011000011011001010110110111100001101001002212221211111122212121211221211122121112221111221221121112222221122122111111111111111111111111", "positions_angstrom": [[2.89, 8.423, 5.788], [7.888, 6.806, 6.137], [8.286, 2.009, 7.115], [9.665, 8.575, 5.64], [4.387, 8.602, 5.213], [6.102, 2.118, 12.064], [6.776, 9.222, 8.67], [4.129, 3.381, 9.798], [1.046, 4.939, 13.632], [8.072, 8.752, 7.806], [2.117, 7.602, 13.117], [9.788, 3.433, 12.98], [1.938, 3.24, 6.855], [6.76, 10.288, 9.887], [0.69, 7.375, 12.455], [9.262, 5.056, 9.825], [1.843, 8.073, 8.33], [3.144, 2.26, 6.376], [9.621, 7.132, 12.142], [1.388, 6.0, 6.33], [6.266, 2.219, 10.479], [4.971, 0.527, 5.623], [4.197, 9.921, 10.411], [1.742, 9.541, 5.431], [10.346, 3.832, 9.624], [8.966, 5.626, 8.325], [9.685, 6.339, 10.703], [8.723, 2.984, 11.796], [0.643, 9.047, 7.788], [0.4, 2.81, 6.551], [0.105, 2.228, 9.902], [2.182, 4.626, 6.093], [4.195, 7.239, 10.52], [8.264, 4.189, 10.835], [7.006, 9.18, 5.378], [5.868, 2.868, 6.068], [1.496, 6.551, 7.862], [10.315, 5.756, 6.033], [3.339, 8.582, 10.775], [6.462, 7.791, 9.424], [8.16, 8.385, 6.212], [5.676, 10.014, 11.108], [5.663, 0.6, 12.313], [10.125, 0.452, 6.161], [8.85, 5.644, 6.701], [1.644, 2.076, 10.431], [0.329, 9.528, 6.25], [2.011, 8.396, 9.875], [4.987, 1.571, 8.127], [7.567, 2.343, 12.714], [3.037, 6.262, 12.947], [9.874, 1.693, 7.132], [9.54, 1.81, 11.051], [6.4, 6.052, 11.63], [2.157, 7.042, 5.353], [5.921, 8.602, 11.829], [5.828, 7.243, 10.822], [2.264, 4.415, 11.208], [2.861, 8.779, 12.319], [5.635, 9.435, 7.543], [4.702, 1.822, 6.534], [6.578, 3.609, 8.429], [3.113, 8.473, 7.405], [2.446, 4.791, 12.758], [1.874, 7.89, 14.702], [1.97, 3.516, 8.44], [2.534, 3.374, 9.958], [10.328, 1.296, 8.617], [8.047, 4.34, 6.237], [5.465, 2.712, 9.192], [7.188, 3.207, 6.959], [5.518, 9.542, 5.93], [4.348, 2.193, 22.754], [0.847, 0.723, 24.147], [2.73, 7.826, 19.049], [7.843, 2.192, 22.759], [6.092, 4.68, 24.524], [6.098, 7.121, 24.575], [6.067, 8.814, 20.956], [6.099, 9.93, 24.52], [2.817, 7.407, 16.962], [0.788, 8.818, 18.816], [9.587, 8.646, 20.879], [4.616, 10.226, 20.352], [6.822, 4.934, 16.77], [11.228, 4.577, 20.376], [0.844, 4.721, 22.567], [0.842, 7.444, 22.762], [0.852, 9.972, 22.563], [11.015, 3.652, 18.548], [2.6, 9.927, 24.518], [5.768, 6.063, 18.173], [4.345, 4.721, 22.569], [4.343, 3.525, 20.266], [0.845, 2.195, 22.761], [7.966, 4.516, 20.484], [4.162, 1.628, 19.985], [4.345, 7.442, 22.764], [9.593, 4.68, 24.523], [9.583, 5.867, 20.506], [7.85, 7.44, 22.756], [11.154, 10.025, 20.447], [2.288, 0.557, 17.666], [8.84, 2.351, 16.735], [2.599, 1.868, 24.571], [4.348, 0.722, 24.146], [8.632, 4.391, 17.061], [9.591, 7.125, 24.582], [6.311, 7.818, 17.224], [9.339, 0.56, 19.905], [9.68, 3.359, 20.96], [4.351, 9.967, 22.564], [7.846, 5.974, 24.151], [9.594, 3.31, 23.049], [6.213, 3.522, 20.947], [4.331, 6.831, 19.34], [1.368, 6.301, 19.392], [1.339, 1.068, 19.453], [7.844, 0.725, 24.15], [9.595, 8.56, 23.047], [10.892, 0.854, 17.063], [2.593, 4.677, 24.523], [9.599, 9.933, 24.515], [9.578, 6.053, 17.635], [9.933, 1.947, 18.49], [2.595, 8.558, 23.047], [3.655, 9.708, 18.652], [6.392, 0.402, 19.589], [2.563, 8.945, 20.857], [6.093, 1.873, 24.577], [6.094, 3.312, 23.049], [6.098, 8.558, 23.048], [2.589, 7.119, 24.577], [7.846, 9.97, 22.566], [0.841, 5.973, 24.152], [7.774, 9.764, 20.355], [2.475, 3.71, 20.91], [2.596, 3.31, 23.047], [4.342, 5.972, 24.154], [4.622, 4.305, 18.488], [9.593, 1.873, 24.576], [7.846, 4.718, 22.568], [9.914, 7.253, 19.108], [8.252, 3.432, 18.825], [2.315, 4.425, 16.783], [4.346, 8.157, 15.06], [9.805, 4.473, 15.273], [7.195, 10.206, 16.88], [8.485, 8.3, 16.019], [7.539, 8.746, 17.115], [8.256, 8.633, 18.563], [9.287, 0.23, 15.193], [3.166, 2.124, 17.138], [7.121, 6.009, 19.492], [3.118, 3.675, 13.753], [3.031, 8.341, 15.724], [10.048, 4.698, 13.822], [9.227, 5.854, 13.267], [2.633, 9.767, 16.085], [5.108, 4.941, 14.532], [8.664, 8.282, 12.534], [4.712, 3.591, 14.055], [5.148, 3.313, 12.552], [6.592, 7.104, 14.043], [5.051, 2.401, 14.875], [5.889, 1.959, 17.354]]}, "run_times": ["melt and quench of 2 cells with the learned potential PET-MAD, 64 runs (166 atoms): 2,567 to 7,205 s each on 4 vCPUs (AMD EPYC, Intel Xeon).", "r²SCAN relaxation, 128 runs (166 atoms): 124 to 1,775 s each on 16 vCPUs (AMD EPYC, Intel Xeon).", "HSE06 single point, 4 runs (166 atoms): 391 to 830 s each on 16 vCPUs (AMD EPYC)."]}